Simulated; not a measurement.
{"formula": "Zr6FeSb2", "space_group": "P-62m", "property": "altermagnetism and spin splitting", "method": {"name": "r²SCAN", "program": "dft", "known_error": "Its classing of a given order agreed with a second analysis for all 137 antiferromagnets in our tests, so it is as sure as the calculated order and structure."}, "notes": ["The values leave out spin–orbit coupling.", "The remaining notes are on the crystal's structure and ground state.", "r²SCAN can give a metal moments that are too large, or that the real one lacks, and can choose the wrong order."], "values": {"is_altermagnet": false, "largest_spin_moment_within_a_sphere_μB": 2.03}, "structure": {"cell": {"a": 7.773, "c": 3.699}, "sites": [["Zr", "3f", 0.4038, 0, 0], ["Zr", "3g", 0.7606, 0, 0.5], ["Fe", "1a", 0, 0, 0], ["Sb", "2d", "1/3", "2/3", 0.5]], "relaxed_in": "r²SCAN", "starting_structure": "a calculated one from the Materials Project"}, "ground_state": {"method": "r²SCAN", "program": "dft", "energy_above_hull_meV_per_atom": 0, "magnetic_order": "antiferromagnetic"}, "notes_on_the_results": {"notes": ["In the calculated order, spins are parallel out to 7.40 Å, and opposed in 2/3 of the Fe–Fe pairs at 7.77 Å and in 2/3 at 8.61 Å. The real crystal's pattern can be another.", "It isn't an altermagnet, since a translation takes one spin's atoms to the other's, which makes the two spins' bands the same at every k-point. None of the orders that were searched is one."]}}